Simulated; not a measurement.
{"formula": "YNiBN", "space_group": "P4/nmm", "property": "Bader charges", "method": {"name": "r²SCAN, with Bader's analysis of the density", "program": "our DFT code", "known_error": "In our tests on over 100 crystals, our DFT code's and VASP's mean charges of an element differed by 0.01 e in the median, and by about 0.3 e at most, in perchlorates, where our DFT code's match a calculation with all the electrons."}, "notes": ["A Bader charge is not an oxidation state: in a salt it's usually smaller, and in an alloy it also counts how the atoms share the space.", "Our own script averages the atoms' charges, and gives any maximum of the density on a bond between two like atoms of a non-metal or metalloid to those atoms.", "Electrons between the atoms, as in an electride, count as an atom's unless the density has a maximum there."], "values": {"mean_charges_e": {"Y": 1.92, "Ni": -0.21, "B": 0.43, "N": -2.14}, "mean_basin_volumes_Å3": {"Y": 12.7, "Ni": 11.8, "B": 6.7, "N": 14.1}}, "structure": {"origin_choice": 2, "cell": {"a": 3.472, "c": 7.531}, "sites": [["Y", "2c", 0.25, 0.25, 0.3314], ["Ni", "2a", 0.75, 0.25, 0], ["B", "2c", 0.25, 0.25, 0.8393], ["N", "2c", 0.25, 0.25, 0.6449]], "relaxed_in": "r²SCAN", "starting_structure": "a calculated one, made by putting other elements into a structure from the Materials Project or the Crystallography Open Database and relaxing it with the learned potential PET-OMat"}, "ground_state": {"method": "r²SCAN", "program": "our DFT code", "energy_above_hull_meV_per_atom": 0, "magnetic_order": "none"}, "run_times": {"this_property": ["Our DFT code, r²SCAN single point with Bader charges (8 atoms, 968 k-points): 22 s on 4 vCPUs (AMD EPYC)."]}}